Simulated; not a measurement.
{"fragment": "N2H4", "formula": "H4N2", "covered_by": "acac*, 2 in the cell, or 1.3 a nm²", "abbreviations": {"acac": "acetylacetonate, C5H7O2"}, "face": "Rh(111)", "about": "Part of a network of reactions for the thermal atomic layer deposition of Rh on itself. The slab was cut from the crystal at rev-vdW-DF2's lattice (a = 3.811 Å), and is 6.6 Å thick, with its lowest 50% of atoms held. In rev-vdW-DF2's tests of this slab with Cl, CO and an adatom, a finer k-mesh than the energies' moved an energy of adsorption by up to 0.01 eV (0.6%), a wider cell (where the site was the same) by 0.04 eV (2.1%), and more held layers by 0.06 eV (3.0%), where the percentages are of those energies' mean size. The clean slab has no moment in rev-vdW-DF2, but r²SCAN+rVV10 has a magnetic state that is 3 meV an atom lower, which isn't used.", "method": "Plane-wave PAW DFT in our DFT code. rev-vdW-DF2 made the structures and vibrations, from starts that learned potentials proposed, and r²SCAN+rVV10, optB88-vdW and RPBE are single points on those structures. optB88-vdW is close kin to rev-vdW-DF2, so their agreement shows little. RPBE has no dispersion, so it binds large fragments too weakly, to the slab and to each other. A star marks what is adsorbed. Energies are electronic, with no zero-point energy unless they say so. PET-MAD ran with D3 dispersion. The slab is Rh100, with its lowest 50 atoms held, in a cell of 1.57 nm² by 25 Å, with a dipole correction. Its k-mesh is 2×2 shifted for structures and 3×3 for energies, which are extrapolated from a Gaussian smearing of 0.2 eV. Each energy had a search for lower electronic states. rev-vdW-DF2's also tested for a magnet, and the other methods have spin only where it found one. In a bond or a structure the slab's atoms are marked (s) and the layer's (l), and z is from the slab's highest atom under the layer alone. Atoms count as bonded within 1.22 times the sum of their covalent radii plus 0.1 Å, and hollows of different stacking aren't told apart. Wavenumbers are with the slab held still, so by the reduced mass the stretch of a bond to one of its atoms is too low, by up to about half where that atom is much the lighter. The layer is held still too, so the stretch of a heavy atom's bond to one of its light atoms can be several times too low. The layer's copies are spectators, and whatever the equation names is added to them. Every structure has that same count, which stay whole on the slab but are arranged anew, and its energy is taken against the layer alone, as its own search arranged it, which needn't be the lowest way. What is added can squeeze the spectators into the rest of a small cell, which can cost more than on a wide face at this coverage. Only a metal atom that is added, bare or in a complex, may bond to spectators, and not if one of its ligands is their like. Any other bond to one counts as another species, and so as another step. Whether such a layer would form, or last at a process's temperature, isn't tested here.", "the_layer_alone_in_rev-vdW-DF2": {"copies_by_their_bonds": {"C to 1 Rh (×3); O to 1 Rh; O to 2 Rh": 2}}, "known_errors": ["Against 9 binding energies of H, O and small molecules on Ru, Rh and Ir, derived from measurements, the mean absolute error was 0.33 eV (29% of the mean size) in rev-vdW-DF2, 0.49 (43%) in r²SCAN+rVV10, 0.33 (29%) in optB88-vdW and 0.29 (25%) in RPBE. In rev-vdW-DF2, all of them were too strong. RPBE's error is mostly that of NH₃ and two alkanes, which it binds too weakly or not at all. In rev-vdW-DF2, 7 differences between them of over 0.2 eV (0.61 on average) were 25% off, and 100% had the right sign. So rev-vdW-DF2 missed our pass mark (0.2 eV and 25%, with differences under 50% off and 85% right in sign). Trends between faces are barely tested. No measured case had a halogen, a precursor or a large ligand, or was on Mo or a compound.", "That check is of clean faces. Among spectators only two values were checked, water's binding among O on Ru and CO's barrier to burning among O on Rh (with 0.44 of a layer, against the measured 0.5), and the mean absolute error was 0.18 eV (20% of the mean size) in rev-vdW-DF2, 0.33 (37%) in r²SCAN+rVV10, 0.18 (21%) in optB88-vdW and 0.27 (30%) in RPBE. These are too few for a pass.", "A lower arrangement may exist. A fragment that is no step's reactant has seldom had such a start.", "Of 161 random states and tops on covered faces, a search twice as long from another seed found one lower by over 0.1 eV for 29 (18%), by 1.12 eV at most, and only a higher one for 25. It found one for 1 of the 2 that had none.", "In 14 random cases with no spin in the narrower cells, VASP's r²SCAN+rVV10 gave the saddles' heights over their two ends within 0.008 eV of this program's on average (1.0% of their mean size), and 0.04 eV at worst."], "search": "The learned potential PET-MAD relaxed 73 starts, and then 32 changes to the lowest. Another learned potential relaxed the lowest again. DFT relaxed 4 of the proposed structures.", "reaction": "N2H4(g) → N2H4*", "its_energy_eV": {"covered": {"rev-vdW-DF2": -1.79, "r²SCAN+rVV10": -2.02, "optB88-vdW": -1.78, "RPBE": -0.76, "range": "1.26 eV, 79% of their mean size (0.24 eV without RPBE)", "signs": "agree"}, "clean": {"rev-vdW-DF2": -1.56, "r²SCAN+rVV10": -1.76, "optB88-vdW": -1.52, "RPBE": -0.6}}, "rise_from_the_clean_face_eV": {"rev-vdW-DF2": -0.23, "r²SCAN+rVV10": -0.26, "optB88-vdW": -0.26, "RPBE": -0.16, "range": "0.10 eV, 44% of their mean size (0.03 eV without RPBE)", "signs": "agree"}, "in_rev-vdW-DF2": {"bonded": "N to 1 Rh (×2)", "bonded_on_the_clean_face": "N to 1 Rh (×2)", "bonds_to_the_slab_Å": {"N1–Rh(s)": [2.14], "N4–Rh(s)": [2.12]}, "own_bonds_Å": {"N1–H2": 1.03, "N1–H3": 1.03, "N1–N4": 1.47, "N4–H5": 1.03, "N4–H6": 1.05}, "bader_charge_e": 0.32, "bader_charges_e": {"N1": -0.66, "H2": 0.4, "H3": 0.4, "N4": -0.68, "H5": 0.39, "H6": 0.47}, "work_function_eV": {"the_layer_alone": 4.63, "with_it": 3.99}, "wavenumbers_cm-1": "106 186 230 337 437 535 640 846 1057 1117 1172 1370 1497 1537 2993 3296 3371 3396", "to_the_nearest_spectators_Å": ["H6–O(l) 1.77", "H3–H(l) 3.55"], "structure_Å": "N1 0.00 0.00 1.92; H2 0.26 -0.91 2.31; H3 0.40 0.76 2.48; N4 -1.46 0.14 1.91; H5 -1.90 -0.55 2.54; H6 -1.64 1.13 2.20; Rh(s) 0.61 0.07 -0.12; Rh(s) -2.06 0.05 -0.12; O(l) -0.99 2.75 1.92; H(l) 3.86 1.56 2.41"}, "notes": ["Some of the clean face's values are from a cell of another width."], "run_times": ["a search for a fragment's layers with the learned potential PET-MAD (226 atoms): 5,466 s on 16 vCPUs (AMD EPYC).", "anneals by molecular dynamics, and relaxations with a learned potential, and not DFT (128 atoms): 128 s on one shared H100.", "relaxations with a learned potential, and not DFT, 2 runs (128 to 134 atoms): 2 s each on one shared H100.", "rev-vdW-DF2 relaxation of a slab in our DFT code, 8 runs (128 to 134 atoms): 183 to 298 s each on 16 vCPUs (AMD EPYC, Intel Xeon).", "rev-vdW-DF2 single point on a slab in our DFT code, with a search for lower electronic states, 4 runs (128 to 134 atoms): 55 to 1,369 s each on 16 vCPUs (AMD EPYC).", "a search for a fragment's poses with the learned potential PET-MAD (106 atoms): 312 s on 16 vCPUs (AMD EPYC).", "a search for a fragment's poses among spectators with the learned potential PET-MAD (134 atoms): 573 s on 16 vCPUs (AMD EPYC).", "r²SCAN+rVV10 single point on a slab in our DFT code, with a search for lower electronic states, 2 runs (128 to 134 atoms): 366 to 434 s each on 16 vCPUs (AMD EPYC).", "optB88-vdW single point on a slab in our DFT code, with a search for lower electronic states, 2 runs (128 to 134 atoms): 114 to 209 s each on 16 vCPUs (AMD EPYC, Intel Xeon).", "RPBE single point on a slab in our DFT code, with a search for lower electronic states, 2 runs (128 to 134 atoms): 91 to 96 s each on 16 vCPUs (AMD EPYC).", "rev-vdW-DF2 force constants of an adsorbate by finite differences in our DFT code (134 atoms): 1,866 s on 16 vCPUs (Intel Xeon)."]}